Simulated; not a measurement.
{"formula": "CsTaB2O6", "space_group": "Pmn2_1", "property": "point defect", "of": {"defect": "Cr on Ta's site"}, "method": {"name": "r²SCAN supercell at one k-point, searched from several starting structures in PBEsol, corrected for its size, and set against HSE06's band edges", "program": "VASP 6.6.1, with our DFT code for the band edges and the permittivity, and pydefect 0.10.1 for the correction", "known_error": "Twenty-nine levels of Ti to Cu, nearly all in tetrahedral semiconductors, were 0.2 eV from measured ones on average, but both in gaps of over 3.5 eV were 0.8 too high; formation energies were 0.5 eV off for Schottky and Frenkel pairs, nearly all in halides, and a like calculation of neutral oxygen vacancies was 0.8 eV off."}, "notes": ["Charges from +2 to −3 were calculated, in a supercell of 80 atoms whose images lie 10.9 Å apart. There, at one mean-value k-point, away from Γ, VASP relaxed 31 defect structures with PBEsol, and then, with r²SCAN, the best at each charge that the defect held. A relaxation stops, often at its first step in the second functional, once it is predicted to gain under 4 meV more in the first or 8 meV in the second, and that gain is counted. One that runs out of steps may have up to 50 meV left. The size correction (after Kumagai and Oba) uses a static permittivity of 10 to 22 by axis.", "The band edges are HSE06's, by our DFT code, 4.9 eV apart. Aligned by the mean electrostatic potential, HSE06's valence-band top lies 0.74 eV below r²SCAN's, and its conduction-band bottom 0.24 eV above r²SCAN's, whose gap is 3.95 eV with the supercell's settings. These values leave out spin–orbit coupling, which narrows the ground state's gap by 0.05 eV. Unless it is said below, a deep level stays put while those edges move, so its depth changes by that edge's shift.", "Only the nearest neighbours are listed, so longer bonds may be left out.", "The remaining notes are on the crystal's structure and ground state.", "In a wide-gap oxide of Ti, V, Nb, Ta, Mo or W, the gap in r²SCAN is typically 0 to 15% below the measured edge of absorption, by our tests."], "caution": "Some of these results are doubtful; see the notes after them.", "structure": {"cell": {"a": 7.606, "b": 3.91, "c": 9.834}, "sites": [["Cs", "2a", 0, -0.0164, 0], ["Ta", "2a", 0, 0.5592, 0.3852], ["B", "4b", 0.1626, 0.4938, 0.6741], ["O", "2a", 0, 0.0382, 0.3827], ["O", "2a", 0, 0.4806, 0.7402], ["O", "4b", 0.1756, 0.5334, 0.5378], ["O", "4b", 0.1914, 0.5368, 0.2517]], "relaxed_in": "r²SCAN", "starting_structure": "a measured one from the Crystallography Open Database"}, "values": {"stable_charges": null, "transition_levels": null, "formation_energy_with_fermi_level_at_valence_band_top_eV": null, "formation_energy_with_fermi_level_in_mid_gap_eV": null}, "ground_state": {"method": "r²SCAN", "program": "our DFT code", "energy_above_hull_meV_per_atom": 0, "magnetic_order": "none"}, "notes_on_the_results": {"notes": ["The defect's levels aren't settled, since at a charge of −3 a run didn't finish or didn't settle.", "The study goes on without counting those runs of the defect, so none of the numbers below is settled. That leaves no calculated state at a charge of −3, though one there may be stable. It may lie far lower, so any formation energy below may be far too high, and any charge beyond those that were calculated is a guess. As the Fermi level rises through the gap, the defect's charge goes from +2 to +1, then 0, then −1, then −2. (+2/+1) lies 0.89 eV above the valence-band top and 4.05 eV below the conduction-band bottom. (+1/0) lies 1.42 eV above the valence-band top and 3.52 eV below the conduction-band bottom. (0/−1) lies 2.42 eV above the valence-band top and 2.52 eV below the conduction-band bottom. (−1/−2) lies 2.77 eV above the valence-band top and 2.16 eV below the conduction-band bottom.", "At a charge of +1, it has 6 O at 1.64 to 1.93 Å, where Ta had 6 O at 1.87 to 2.04 Å. At a charge of 0, with one unpaired electron and 75% of the atoms' spin on one Cr, it has 6 O at 1.63 to 1.95 Å, where Ta had 6 O at 1.87 to 2.04 Å. At a charge of +2, with one unpaired electron and 65% of the atoms' spin on one O, it has 6 O at 1.65 to 1.94 Å, where Ta had 6 O at 1.87 to 2.04 Å, and lies 0.3 Å off the site. At a charge of −1, with two unpaired electrons and 89% of the atoms' spin on one Cr, it has 6 O at 1.76 to 2.03 Å, where Ta had 6 O at 1.87 to 2.04 Å. At a charge of −2, with three unpaired electrons and 95% of the atoms' spin on one Cr, it has 6 O at 1.97 to 2.00 Å, where Ta had 6 O at 1.87 to 2.04 Å.", "Formation energy, not settled: 1.69 eV with the Fermi level in mid-gap (−0.57 eV at the valence-band top and −2.94 eV at the conduction-band bottom), under the conditions of growth that favour the defect most, with chemical potentials, counted from the elements at 0 K, of −4.44 eV for Cr and −8.39 eV for Ta, in equilibrium with O₂ gas at 1000 K and 1 bar, solid CsB₃O₅ from the Materials Project, solid Cr₂O₃ from the Materials Project and solid Cs₂CrO₄ from the Materials Project. Where the energy is below zero, the defect would form until it had moved the Fermi level.", "At a charge of 0 the defect can capture an electron from the conduction-band bottom, which frees 2.52 eV. Its luminescence isn't settled, since its levels aren't, so these numbers are only for information. The atoms then move, by 2.7 amu^½ Å in mass-weighted distance, and give 1.13 eV to phonons, so the emission peaks at 1.38 eV. Of that relaxation, 0.44 eV is the correction for the cell's size, mostly for the ions' polarisation beyond it. The motion and its forces are only those within the cell. By the forces that set off that motion, the phonons' mean energy is 100 meV, and so the Huang–Rhys factor is 11. That makes the band 0.79 eV wide at half its height in the cold, and 0.81 eV at 300 K. The two states' parabolas cross 0.42 eV up, which is the classical barrier to capture without light. Any error in HSE06's gap passes into these energies.", "At a charge of +1 and −1 at least one starting structure didn't settle, or rearranged the whole cell, and is left out. Where Cr has a partly filled d or f shell, its levels are less sure, since r²SCAN misplaces such a shell."]}, "run_times": {"this_property": ["Our DFT code, r²SCAN single point (20 atoms, 36 k-points): 14 s on 4 vCPUs (AMD EPYC).", "Our DFT code, HSE06 single point with band energies (20 atoms, 20 k-points, bands at 3 k-points): 68 s on 16 vCPUs (AMD EPYC).", "Our DFT code, r²SCAN single point with band energies (20 atoms, 72 k-points, bands at 4 k-points): 21 s on 4 vCPUs (AMD EPYC).", "Our DFT code, r²SCAN DFPT Γ-point phonons, permittivity and Born charges with their ground state (20 atoms, 36 k-points, further k-points of its own for the field's response): 64 s on 16 vCPUs (AMD EPYC).", "pydefect, finite-size charge corrections, 33 runs: 2 to 4 s each on 4 vCPUs (AMD EPYC), summing to 88 s.", "Its runs, timed or not, include those on the perfect crystal, and any on an element, but not those behind its hull of competing phases."]}}